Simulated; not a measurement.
{"formula": "LaTa2O6", "space_group": "C2/m", "property": "relaxed structure and formation energy", "method": {"name": "r²SCAN", "program": "dft", "known_error": "On oxides and halides in our tests, it missed measured formation enthalpies by 0.07 eV per atom and volumes by 1% on average. Its competing phases and elements may have used one too. Put on one zero, their energies agreed within 0.13 meV per atom in nine of ten, but about one magnetic run in fifty ended in another state."}, "notes": ["A learned potential took the relaxation's first steps, and DFT finished it. No distortion of lower symmetry was looked for, except any that an order of spins or orbitals brings, so the crystal may be unstable against one.", "The values with spin–orbit coupling rest on a further run, with no atom moved. All the others leave it out.", "The hull is built from a list of measured and predicted phases of these elements, in the same method. Most of those were relaxed by a learned potential and then loosely by DFT, which in a few left the potential's cell as it was.", "In our tests the cohesive energies of 22 transition metals missed by 0.4 eV per atom on average, and a compound carries its elements' errors in proportion.", "The states at the Fermi level are averaged over about 0.1 eV.", "A label such as O1 counts that element's sites, in the structure's order.", "The formation energy is relative to double hcp La, bcc Ta and O₂ molecules.", "Our list of phases has no other structure of this formula, so none was compared."], "structure": {"cell": {"a": 9.59, "b": 4.053, "c": 7.266, "beta": 114.95}, "sites": [["La", "2a", 0, 0, 0], ["Ta", "4i", 0.183, 0, 0.5949], ["O", "4i", 0.0108, 0, 0.6779], ["O", "4i", 0.3072, 0, 0.4074], ["O", "4i", 0.3426, 0, 0.8602]], "relaxed_in": "r²SCAN", "before_relaxation": {"source": "a calculated one from the Alexandria database", "space_group": "C2/m", "cell": {"a": 9.726, "b": 4.078, "c": 7.3, "beta": 115.36}, "sites": [["La", "2a", 0, 0, 0], ["Ta", "4i", 0.1827, 0, 0.5939], ["O", "4i", 0.0126, 0, 0.68], ["O", "4i", 0.3072, 0, 0.4072], ["O", "4i", 0.3445, 0, 0.8602]]}}, "values": {"formation_energy_eV_per_atom": -3.238, "energy_above_hull_meV_per_atom": 87, "cohesive_energy_eV_per_atom": 7.34, "band_gap_eV": 0.0, "states_at_fermi_level_per_eV_per_atom": 0.06, "unenhanced_sommerfeld_coefficient_mJ_per_K2_per_mol_of_atoms": 0.15, "density_g_per_cm3": 7.74, "volume_Å3_per_atom": 14.22, "magnetic_order": "none", "formation_energy_with_spin_orbit_eV_per_atom": -3.234, "band_gap_with_spin_orbit_eV": 0.0, "states_at_fermi_level_with_spin_orbit_per_eV_per_atom": 0.06, "dimensions_of_bonding": 3, "is_polar": false, "nearest_neighbours_Å": {"Ta–O": 1.89, "La–O": 2.39}, "neighbours": {"La": "6 O (2 at 2.39 and 4 at 2.47 Å) [LaO₆ octahedron, angles 70 to 110°; 2 more O at 3.18 Å]", "Ta": "6 O at 1.89 to 2.16 Å [TaO₆ octahedron, uneven bonds, angles 76 to 103°]", "O1": "2 Ta at 1.98 and 2.07 Å (104° apart) and 1 La at 2.39 Å", "O2": "3 Ta (2 at 2.03 and 1 at 2.16 Å)", "O3": "1 Ta at 1.89 Å and 2 La at 2.47 Å"}, "shortest_distances_of_other_pairs_Å": {"Ta–Ta": 3.03, "La–Ta": 3.8}, "lowest_mixture_of_other_formulas": [{"formula": "LaTa3O9", "space_group": "P2_1/m", "share_of_atoms": 0.578, "formation_energy_eV_per_atom": -3.315, "structure_is_by_analogy": true}, {"formula": "LaTaO4", "space_group": "P2_1/c", "share_of_atoms": 0.4, "formation_energy_eV_per_atom": -3.521, "structure_is_from": "the Materials Project"}, {"formula": "Ta", "space_group": "P-42_1m", "share_of_atoms": 0.022, "formation_energy_eV_per_atom": -0.01, "lies_below_the_elements_reference": true, "structure_is_from": "the Materials Project"}], "energy_above_that_mixture_meV_per_atom": 87}, "notes_on_the_results": {"notes": ["No lower state came from starting with parallel or opposed spins."]}, "run_times": {"relaxation_and_ground_state": ["The learned potential PET-MAD, first guess at the structure, which DFT may not use (9 atoms): 13 s on 4 vCPUs (AMD EPYC).", "r²SCAN single point, 8 runs (9 atoms): from 10 s (72 k-points, spin-polarised) to 19 s (192 k-points, spin-polarised, light settings) on 4 vCPUs (AMD EPYC), summing to 1.7 min.", "r²SCAN single point, 5 runs: from 8 s to 11 s (both of those: 18 atoms, 96 k-points, spin-polarised, light settings) on 16 vCPUs (AMD EPYC), summing to 45 s.", "r²SCAN relaxation (9 atoms, 288 k-points, 8 steps): 12 s on 16 vCPUs (AMD EPYC).", "r²SCAN single point with band energies (9 atoms, 400 k-points, bands at 418 k-points): 12 s on 16 vCPUs (AMD EPYC).", "r²SCAN single point with density of states (9 atoms, 196 k-points, 1,568-point k-mesh for the density of states): 8 s on 16 vCPUs (AMD EPYC).", "r²SCAN+SOC single point with density of states (9 atoms, 196 k-points, 1,568-point k-mesh for the density of states): 34 s on 16 vCPUs (AMD EPYC).", "Together these used 37 vCPU-minutes."]}}